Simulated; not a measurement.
{"formula": "RbUSe2F", "space_group": "P2_1/m", "property": "electric field gradients and quadrupole couplings", "method": {"name": "r²SCAN+rVV10", "program": "dft", "known_error": "In our tests on 74 crystals, none a known magnet or with a U, 83 quadrupole couplings lay typically 10% from the measured ones, but small ones can be far off, and in four salts with nearly degenerate d orbitals Fe's Mössbauer splittings were mostly 1.6 to 3 times too large."}, "notes": ["The gradients are for atoms at rest. Vzz is the tensor's principal value of largest size. A coupling is the size of eQVzz/h, for the isotope's tabulated quadrupole moment Q (Stone, IAEA, INDC(NDS)-0833, 2021). A site's number counts its element's sites in the structure's order.", "Spin–orbit coupling is left out, which can move the gradients at and beside U. In our tests it moved some heavy elements' by next to nothing, and Bi's in Bi₂Se₃ by over half.", "The gradients are those of the magnetic state, whose order, uneven filling of the orbitals or slight distortion can give a site a gradient or an asymmetry that the structure's symmetry forbids. Where it makes a site's atoms differ, the largest is given. An NQR line leaves out the hyperfine field of that order, which would split it.", "The remaining notes are on the crystal's structure and ground state.", "A partly filled 5f shell has several states in r²SCAN, and a calculation can end in one that is up to 0.1 eV per atom above the lowest, with another gap and another ranking of the magnetic orders.", "The ground state's moments on uranium are the spins alone, without the orbital moments that spin–orbit coupling brings. The real moments on uranium, and their order, may be quite different, or they may vanish.", "r²SCAN puts the filled 5f levels of uranium too high and the empty ones too low, so the real gap may be much wider than r²SCAN's.", "With spin–orbit coupling a gap in r²SCAN+rVV10 is usually too narrow, so it needn't be nearer the real one than the gap without.", "r²SCAN+rVV10 can choose the wrong magnetic order, or give one to a crystal that really has none."], "caution": "Some of these results are doubtful; see the notes after them.", "values": {"sites": {"Rb": {"Vzz_1e21_V_per_m2": 1.53, "asymmetry": 0.36, "Vzz_axis": "at 87° to its shortest bond (to F)", "isotope": "87Rb", "quadrupole_coupling_size_MHz": 4.95, "highest_NQR_line_MHz": 2.53}, "U": {"Vzz_1e21_V_per_m2": null}, "Se1": {"Vzz_1e21_V_per_m2": -1.29, "asymmetry": 0.46}, "Se2": {"Vzz_1e21_V_per_m2": 1.63, "asymmetry": 0.96}, "F": {"Vzz_1e21_V_per_m2": 2.04, "asymmetry": 0.33}}}, "structure": {"cell": {"a": 7.76, "b": 4.251, "c": 9.263, "beta": 106.3}, "sites": [["Rb", "2e", 0.2029, 0.25, 0.3136], ["U", "2e", 0.3142, 0.25, 0.8244], ["Se", "2e", 0.675, 0.25, 0.3702], ["Se", "2e", 0.6959, 0.25, 0.9632], ["F", "2e", 0.0316, 0.25, 0.7573]], "relaxed_in": "r²SCAN+rVV10", "starting_structure": "a calculated one from the Alexandria database"}, "ground_state": {"method": "r²SCAN+rVV10", "program": "dft", "energy_above_hull_meV_per_atom": 0, "magnetic_order": "antiferromagnetic"}, "notes_on_the_results": {"notes": ["In 10²¹ V/m², Vzz comes out as −11.2 (asymmetry 0.34) at U. That isn't given as a value, since the f shell may be partly filled, and this calculation can't be relied on for which of its orbitals are filled.", "Where the asymmetry is near 1, Vzz's sign and axis say little."]}, "run_times": {"this_property": ["r²SCAN+rVV10 single point with electric field gradients (10 atoms, 288 k-points, spin-polarised): 2.2 min on 16 vCPUs (AMD EPYC)."]}}